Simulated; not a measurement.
{"formula": "K3ReF8", "space_group": "P6_3mc", "property": "magnetic ground state among collinear orders", "method": {"name": "r²SCAN", "program": "dft", "known_error": "On insulators without a U in our tests, it told rightly whether a magnet has a net moment or is an antiferromagnet in 124 of 135, missed measured ordered moments by 0.4 μB on average, and gave an order to 9 of 22 that really have none. Its competing phases and elements may have used any of our builds. Put on one zero, their energies agreed within 0.13 meV per atom in nine of ten, but about one magnetic run in fifty ended in another state."}, "notes": ["The moments are spins alone, and a site's is that within a sphere whose radius is about 0.4 of its atom's shortest bond. That holds only a third to three quarters of a 4d or 5d ion's spin.", "A label such as F3 counts that element's sites, in the structure's order.", "The values with spin–orbit coupling rest on a further run, with no atom moved and the spins started along c. All the others leave it out.", "With spin–orbit coupling a gap in r²SCAN is usually too narrow, so it needn't be nearer the real one than the gap without.", "The magnetic orders were compared without spin–orbit coupling, which is strong on Re, and can change which is lowest."], "caution": "Some of these results are doubtful; see the notes after them.", "structure": {"cell": {"a": 7.921, "c": 6.797}, "sites": [["K", "6c", 0.1539, 0.8461, 0], ["Re", "2b", "1/3", "2/3", 0.4394], ["F", "2a", 0, 0, 0.2574], ["F", "2b", "1/3", "2/3", 0.1505], ["F", "6c", 0.2224, 0.7776, 0.6147], ["F", "6c", 0.4696, 0.5304, 0.3555]], "relaxed_in": "r²SCAN", "starting_structure": "a calculated one from the Alexandria database"}, "values": {"magnetic_order": "antiferromagnetic", "kind_of_order_is_decided_in_this_method": false, "net_moment_μB_per_formula_unit": 0.0, "site_moments_μB": {"Re": [0.96, -0.96], "F3": [0.04, -0.04], "F4": [0.06, -0.06]}, "with_spin_orbit": {"sizes_of_spin_moments_μB": {"Re": 0.95}}, "without_it_on_the_same_k_points": {"sizes_of_spin_moments_μB": {"Re": 0.96}}, "list_of_orders": [{"order": "the ground state's order (spins opposed in all of the Re–Re pairs at 5.70 Å)", "energy_meV_per_magnetic_atom": -0.5}, {"order": "spins opposed in 2/3 of the Re–Re pairs at 5.70 Å", "energy_meV_per_magnetic_atom": -0.4}, {"order": "spins opposed in half of the Re–Re pairs at 5.70 Å", "energy_meV_per_magnetic_atom": -0.3}, {"order": "spins opposed in 1/3 of the Re–Re pairs at 5.70 Å", "energy_meV_per_magnetic_atom": -0.2}, {"order": "parallel spins", "energy_meV_per_magnetic_atom": 0}]}, "ground_state": {"method": "r²SCAN", "program": "dft", "energy_above_hull_meV_per_atom": 13}, "notes_on_the_results": {"notes": ["By their coarse meshes of k-points, the list's energies can be several meV off.", "The lowest orders that were compared lie within 1 meV per magnetic atom of each other, so in this method the crystal would order only below about 10 K, if at all, unless other pairs of spins couple more strongly.", "The magnetic order is undecided, since the lowest states are too close to rank with confidence. One of them has a net moment of 2.0 μB per formula unit, and the values are for another. Spins are opposed in all of the Re–Re pairs at 5.70 Å and in none at 6.80 Å. The spins form alternating (001) layers, 3.4 Å apart.", "This is the lowest state found from six collinear starts. The list's distances and energies, per Re, are from rougher runs with fewer k-points, on the structure relaxed from parallel spins. With the full k-points, and relaxed only where that promised a gain, this state lies 0.5 meV per Re below parallel spins. Relaxing this order promised next to no gain, so its structure is the one to which the parallel start relaxed. The gap depends on the order: in r²SCAN and on the same k-points, another state, with a net moment of 2.0 μB per formula unit, has a gap that is 0.13 eV narrower. The list leaves out the state without moments, which lies at +1098.", "Without a U, the gap in r²SCAN of a compound with moments on an open d shell can be several times too narrow."]}}